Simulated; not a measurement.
{"material": "HfO2 with Y on 12.5% of the cation sites and W on 6.25% of the cation sites, stress-free", "wanted": "its permittivity, stiffness and piezoelectric constants", "series": ["Fluorite oxides with 4 Y on cation sites and 2 W on cation sites, in a cell of 32 formula units, stress-free: the host changes", "HfO2 with 4 X on cation sites and 2 W on cation sites, in a cell of 32 formula units, stress-free: the element X changes", "HfO2 with 2n Y on cation sites and n W on cation sites, in a cell of 32 formula units, stress-free: the number n changes"], "method": "Plane-wave PAW DFT in our DFT code, at 0 K, in a neutral periodic cell of 32 formula units, Hf26Y4W2O64, with a smooth cutoff centred at 570 eV (510 in HSE06). Structures were searched with the learned potential PET-MAD, and relaxed on the forces of r²SCAN+rVV10. The cations are in one fixed quasi-random arrangement. The search for the tetragonal phase leans against forms in which Hf and Zr lose their eighth bond, so such a form can lie lower. The cell's edges are relaxed and its angles held, but for the monoclinic one. Values in r²SCAN, PBEsol, LDA and HSE06 are each relaxed again in that functional, on its own lattice. Gaps are between the last filled and the first empty level on four k-points that include Γ, after a search for lower electronic states. Optical permittivities and Born charges are by perturbation theory, on k-points that our DFT code refines. The ions' harmonic response, the stiffness and the Berry phases are by finite differences on the k-point (¼, ¼, ¼), and in HSE06 on those four points.", "definitions": "Permittivities are relative and at fixed strain, stiffnesses are at fixed field, and piezoelectric constants are the proper ones. All are those of one domain, with no part from moving walls, hopping defects or a change of phase. Axes 1, 2 and 3 are x, y and z, which lie along or near each cell's a, b and c. In the polar phase a is the long axis, and c points along the polarisation as counted from the fluorite structure. The tetragonal phase has a cell like the fluorite's, and its fourfold axis is that of its largest shift, which is usually a. d33f is along c, with the plane across it clamped. A mean is a third of the trace. The effective polar frequency is that at which one vibration with all the Born charges' strength would give the ions' part of the permittivity. The shifts are means along axis 3, for a field or a strain along it, and linearity is tested only there. Coordinations are Hoppe's effective ones.", "known_errors": ["Mean errors of r²SCAN+rVV10 against measurements at room temperature, with marks that were set beforehand: monoclinic and polar fluorites' static permittivity, 17% on 4 values (mark 25%); bulk yttria-stabilised zirconia's static permittivity, 21% on 4 values (mark 20%) and 44% on 1 change with doping, which misses; doped tetragonal and cubic films' static permittivity, 41% on 6 values (mark 25%), which misses; yttria-stabilised zirconia's optical permittivity, 9% on 1 value (mark 10%).", "For HfO2 and its alloys alone, the sizes were off by these amounts: static permittivity −31 to +145% (8 values).", "For ZrO2 and its alloys alone, the sizes were off by these amounts: static permittivity −11 to +27% (6 values); optical permittivity +9% (1 value).", "Laboratories differ by up to about half on these permittivities. Stiffnesses, piezoelectric constants, strained films and uncompensated vacancies weren't checked against measurements.", "Against denser k-meshes, in one or two doped cells, the semilocal permittivities, stiffnesses and e33 moved by 0.2% at most, and the shears' e by under 2%, but the one k-point splits tetragonal HfO2's two equal principal values by up to 6%.", "In 16 polar cells VASP, along our DFT code's patterns of shifts, differed on average by 2.9% in the ions' part of ε33, 3.7% in e33 and 0.6% in C33.", "In 3 doped hafnias, the standard deviation between two or three quasi-random arrangements was 0 to 2% in the monoclinic phase's mean static permittivity, 1 to 5% in the polar one's, 18 to 39% in the tetragonal one's and 7 to 43% in e33.", "In 5 doped zirconias, the standard deviation between two or three quasi-random arrangements was 0 to 1% in the monoclinic phase's mean static permittivity, 1 to 10% in the polar one's, 2 to 7% in the tetragonal one's and 3 to 32% in e33."], "doubts": ["Some of these results are doubtful; see the notes after them."], "phases": {"polar orthorhombic (Pca2₁)": {"mean_static_permittivity": {"r²SCAN+rVV10": 22.6, "r²SCAN": 23.5, "PBEsol": 24.1, "LDA": 22.7, "HSE06": 22.8}, "static_permittivity_11_22_33": {"r²SCAN+rVV10": [19.3, 25.2, 23.4], "r²SCAN": [19.6, 26.5, 24.3], "PBEsol": [20.6, 27.3, 24.4], "LDA": [19.8, 25.6, 22.8], "HSE06": [18.8, 25.7, 23.8]}, "mean_optical_permittivity": {"r²SCAN+rVV10": 4.78, "r²SCAN": 4.74, "PBEsol": 5.21, "LDA": 5.25, "HSE06": 4.43}, "e33_C_per_m2": {"r²SCAN+rVV10": -1.65, "r²SCAN": -1.57, "PBEsol": -1.56, "LDA": -1.67, "HSE06": -1.57}, "e31_C_per_m2": {"r²SCAN+rVV10": -2.03, "r²SCAN": -2.39, "PBEsol": -2.0, "LDA": -1.61, "HSE06": -2.46}, "e32_C_per_m2": {"r²SCAN+rVV10": -1.6, "r²SCAN": -1.61, "PBEsol": -1.55, "LDA": -1.49, "HSE06": -1.53}, "e15_C_per_m2": {"r²SCAN+rVV10": -0.3, "r²SCAN": -0.38, "PBEsol": -0.29, "LDA": -0.19, "HSE06": -0.42}, "e24_C_per_m2": {"r²SCAN+rVV10": 0.59, "r²SCAN": 0.52, "PBEsol": 0.62, "LDA": 0.69, "HSE06": 0.4}, "d33_pm_per_V": {"r²SCAN+rVV10": -2.7, "r²SCAN": -2.2, "PBEsol": -2.5, "LDA": -3.1, "HSE06": -2.3}, "d31_pm_per_V": {"r²SCAN+rVV10": -4.6, "r²SCAN": -6.7, "PBEsol": -4.7, "LDA": -2.6, "HSE06": -7.5}, "d32_pm_per_V": {"r²SCAN+rVV10": -1.9, "r²SCAN": -1.6, "PBEsol": -1.9, "LDA": -1.9, "HSE06": -1.2}, "d15_pm_per_V": {"r²SCAN+rVV10": -3.6, "r²SCAN": -5.2, "PBEsol": -3.7, "LDA": -2.2, "HSE06": -6.0}, "d24_pm_per_V": {"r²SCAN+rVV10": 6.7, "r²SCAN": 6.1, "PBEsol": 7.6, "LDA": 7.9, "HSE06": 4.5}, "d33f_pm_per_V": {"r²SCAN+rVV10": -4.52, "r²SCAN": -4.33, "PBEsol": -4.45, "LDA": -4.57, "HSE06": -4.26}, "C11_C22_C33_GPa": {"r²SCAN+rVV10": [335, 373, 371], "r²SCAN": [302, 368, 371], "PBEsol": [321, 357, 357], "LDA": [368, 381, 371], "HSE06": [290, 372, 375]}, "C23_C13_C12_GPa": {"r²SCAN+rVV10": [122, 99, 128], "r²SCAN": [120, 87, 114], "PBEsol": [119, 99, 124], "LDA": [130, 118, 148], "HSE06": [120, 80, 110]}, "C44_C55_C66_GPa": {"r²SCAN+rVV10": [89, 82, 118], "r²SCAN": [86, 73, 112], "PBEsol": [83, 76, 112], "LDA": [89, 87, 124], "HSE06": [88, 69, 109]}, "Hill_bulk_and_shear_moduli_GPa": {"r²SCAN+rVV10": [197, 105], "r²SCAN": [185, 100], "PBEsol": [190, 98], "LDA": [212, 107], "HSE06": [182, 99]}, "gap_eV": {"r²SCAN+rVV10": 2.71, "r²SCAN": 2.75, "PBEsol": 2.35, "LDA": 2.31, "HSE06": 3.93}, "lattice_constants_A": {"r²SCAN+rVV10": [5.27, 5.051, 5.075], "r²SCAN": [5.291, 5.065, 5.091], "PBEsol": [5.265, 5.05, 5.073], "LDA": [5.213, 5.008, 5.028], "HSE06": [5.292, 5.067, 5.092]}, "what_explains_them_in_r²SCAN+rVV10": {"volume_per_cation_site_A3": 33.78, "density_g_per_cm3": 9.814, "by_element": {"Y": {"coordination": 6.7, "bond_A": 2.261, "bader_charge_e": 2.25, "mean_born_charge_e": 4.04, "shift_against_O_pm_per_MV_per_cm": 0.92, "shift_against_O_pm_per_percent_of_strain": -1.76}, "Hf": {"coordination": 6.6, "bond_A": 2.129, "bader_charge_e": 2.73, "mean_born_charge_e": 5.22, "shift_against_O_pm_per_MV_per_cm": 0.77, "shift_against_O_pm_per_percent_of_strain": -1.09}, "W": {"coordination": 5.6, "bond_A": 1.935, "bader_charge_e": 3.12, "mean_born_charge_e": 6.54, "shift_against_O_pm_per_MV_per_cm": 0.61, "shift_against_O_pm_per_percent_of_strain": -1.11}, "O": {"coordination": 3.2, "bond_A": 2.117, "bader_charge_e": -1.35, "mean_born_charge_e": -2.58}}, "largest_shear_stress_that_the_held_shape_leaves_GPa": 0.5, "anions'_mean_polar_shift_A": 0.271, "effective_polar_frequency_per_cm": 296, "ions'_part_of_the_permittivity_33": {"linear": 18.6, "between fields of ±1 MV/cm": 18.6}, "with_the_ions_clamped": {"e33_C_per_m2": 0.59, "C33_GPa": 443}, "ions'_part_of_e33_C_per_m2": {"linear": -2.25, "between strains of ±0.5%": -2.25}}}, "tetragonal (P4₂/nmc)": {"mean_static_permittivity": {"r²SCAN+rVV10": 28.4, "r²SCAN": 30.4, "PBEsol": 30.4, "LDA": 28.2, "HSE06": 29.0}, "static_permittivity's_principal_values": {"r²SCAN+rVV10": [23.2, 30.4, 31.6], "r²SCAN": [23.5, 33.7, 34.1], "PBEsol": [24.7, 32.6, 33.8], "LDA": [23.9, 29.6, 31.1], "HSE06": [22.7, 31.9, 32.5]}, "mean_optical_permittivity": {"r²SCAN+rVV10": 4.76, "r²SCAN": 4.74, "PBEsol": 5.19, "LDA": 5.22, "HSE06": 4.44}, "Hill_bulk_and_shear_moduli_GPa": {"r²SCAN+rVV10": [218, 81]}, "gap_eV": {"r²SCAN+rVV10": 3.37, "r²SCAN": 3.39, "PBEsol": 3.01, "LDA": 2.99, "HSE06": 4.58}, "lattice_constants_A": {"r²SCAN+rVV10": [5.192, 5.111, 5.079], "r²SCAN": [5.216, 5.123, 5.089], "PBEsol": [5.185, 5.108, 5.076], "LDA": [5.13, 5.066, 5.037], "HSE06": [5.211, 5.121, 5.087]}, "share_of_Hf_and_Zr_with_eight_bonds_of_those_that_vacancies_allow": {"r²SCAN+rVV10": 0.35, "r²SCAN": 0.35, "PBEsol": 0.35, "LDA": 0.38, "HSE06": 0.35}, "what_explains_them_in_r²SCAN+rVV10": {"volume_per_cation_site_A3": 33.7, "density_g_per_cm3": 9.837, "by_element": {"Y": {"coordination": 7.5, "bond_A": 2.305, "bader_charge_e": 2.26, "mean_born_charge_e": 3.99, "shift_against_O_pm_per_MV_per_cm": 0.92}, "Hf": {"coordination": 6.7, "bond_A": 2.139, "bader_charge_e": 2.74, "mean_born_charge_e": 5.29, "shift_against_O_pm_per_MV_per_cm": 1.05}, "W": {"coordination": 5.1, "bond_A": 1.874, "bader_charge_e": 3.13, "mean_born_charge_e": 6.53, "shift_against_O_pm_per_MV_per_cm": 0.89}, "O": {"coordination": 3.2, "bond_A": 2.123, "bader_charge_e": -1.35, "mean_born_charge_e": -2.6}}, "largest_shear_stress_that_the_held_shape_leaves_GPa": 2.0, "anions'_mean_tetragonal_shift_along_a_b_c_A": [0.24, 0.07, 0.01], "effective_polar_frequency_per_cm": 258, "ions'_part_of_the_permittivity_33": {"linear": 26.7, "between fields of ±1 MV/cm": 26.7}}}, "monoclinic (P2₁/c)": {"mean_static_permittivity": {"r²SCAN+rVV10": 18.5, "r²SCAN": 19.1, "PBEsol": 19.6, "LDA": 18.5, "HSE06": 18.5}, "static_permittivity's_principal_values": {"r²SCAN+rVV10": [14.8, 19.5, 21.2], "r²SCAN": [15.3, 20.1, 22.0], "PBEsol": [15.7, 20.4, 22.5], "LDA": [14.9, 19.4, 21.4], "HSE06": [14.9, 19.3, 21.3]}, "mean_optical_permittivity": {"r²SCAN+rVV10": 4.67, "r²SCAN": 4.62, "PBEsol": 5.06, "LDA": 5.1, "HSE06": 4.31}, "Hill_bulk_and_shear_moduli_GPa": {"r²SCAN+rVV10": [168, 94]}, "gap_eV": {"r²SCAN+rVV10": 2.74, "r²SCAN": 2.71, "PBEsol": 2.36, "LDA": 2.35, "HSE06": 3.86}, "lattice_constants_A": {"r²SCAN+rVV10": [5.272, 5.12, 5.209], "r²SCAN": [5.32, 5.146, 5.204], "PBEsol": [5.287, 5.127, 5.199], "LDA": [5.225, 5.078, 5.165], "HSE06": [5.334, 5.158, 5.191]}, "what_explains_them_in_r²SCAN+rVV10": {"angles_deg": [90.0, 90.0, 99.1], "volume_per_cation_site_A3": 34.71, "density_g_per_cm3": 9.551, "by_element": {"Y": {"coordination": 6.8, "bond_A": 2.251, "bader_charge_e": 2.24, "mean_born_charge_e": 3.97, "shift_against_O_pm_per_MV_per_cm": 0.51}, "Hf": {"coordination": 6.6, "bond_A": 2.126, "bader_charge_e": 2.72, "mean_born_charge_e": 5.17, "shift_against_O_pm_per_MV_per_cm": 0.55}, "W": {"coordination": 6.2, "bond_A": 1.969, "bader_charge_e": 3.13, "mean_born_charge_e": 6.65, "shift_against_O_pm_per_MV_per_cm": 0.52}, "O": {"coordination": 3.3, "bond_A": 2.122, "bader_charge_e": -1.34, "mean_born_charge_e": -2.56}}, "largest_shear_stress_that_the_held_shape_leaves_GPa": 0.5, "effective_polar_frequency_per_cm": 333, "ions'_part_of_the_permittivity_33": {"linear": 14.7, "between fields of ±1 MV/cm": 14.7}}}}, "changes": {"from": "HfO2, stress-free", "the polar phase's mean static permittivity": {"r²SCAN+rVV10": 1.7, "r²SCAN": 1.9, "PBEsol": 1.8, "LDA": 1.6, "HSE06": 2.0, "methods_agree_on_the_sign": "yes"}, "the polar phase's e33, in C/m²": {"r²SCAN+rVV10": -0.25, "r²SCAN": -0.3, "PBEsol": -0.22, "LDA": -0.2, "HSE06": -0.27, "methods_agree_on_the_sign": "yes"}, "the polar phase's d33 with its plane clamped, in pm/V": {"r²SCAN+rVV10": -1.1, "r²SCAN": -1.23, "PBEsol": -1.03, "LDA": -0.93, "HSE06": -1.15, "methods_agree_on_the_sign": "yes"}, "the tetragonal phase's mean static permittivity": {"r²SCAN+rVV10": -51.2, "r²SCAN": -91.7, "PBEsol": -55.0, "LDA": -28.0, "HSE06": -52.3, "methods_agree_on_the_sign": "yes"}, "the monoclinic phase's mean static permittivity": {"r²SCAN+rVV10": 1.2, "r²SCAN": 1.5, "PBEsol": 1.4, "LDA": 1.0, "HSE06": 1.5, "methods_agree_on_the_sign": "yes"}}, "r²SCAN+rVV10_structure_of_the_polar_phase": {"cell_A": [[10.54, 0.0, 0.0], [0.0, 10.103, 0.0], [0.0, 0.0, 10.151]], "fractional_positions": {"Y": "0.9859 0.9943 0.0039; 0.4882 0.4950 0.4935; 0.5119 0.2550 0.2504; 0.2630 0.4918 0.7474", "Hf": "0.9867 0.9905 0.4974; 0.0179 0.7599 0.7501; 0.0123 0.7566 0.2493; 0.9835 0.4911 0.0026; 0.9859 0.4861 0.4996; 0.0202 0.2570 0.7455; 0.0191 0.2565 0.2499; 0.7737 0.9973 0.7462; 0.7659 0.9907 0.2518; 0.7377 0.7580 0.0070; 0.7370 0.7616 0.5011; 0.7657 0.4870 0.2535; 0.7300 0.2557 0.0013; 0.7359 0.2568 0.4982; 0.4780 0.9929 0.0001; 0.4864 0.9972 0.4974; 0.5154 0.7593 0.2480; 0.4851 0.4905 0.0085; 0.5140 0.2588 0.7532; 0.2628 0.9940 0.7504; 0.2652 0.9864 0.2533; 0.2299 0.7588 0.9986; 0.2271 0.7518 0.4937; 0.2646 0.4906 0.2486; 0.2340 0.2634 0.0019; 0.2379 0.2572 0.5000", "W": "0.7666 0.4904 0.7533; 0.5125 0.7676 0.7445", "O": "0.8589 0.8505 0.8698; 0.8864 0.8559 0.6225; 0.8652 0.8548 0.3772; 0.8740 0.8463 0.1302; 0.9276 0.5812 0.8108; 0.8068 0.5852 0.5854; 0.9265 0.5913 0.3277; 0.8169 0.5899 0.0715; 0.8523 0.3653 0.8696; 0.8837 0.3597 0.6297; 0.8714 0.3512 0.3765; 0.8838 0.3560 0.1239; 0.9297 0.0981 0.8143; 0.8204 0.0890 0.5695; 0.9367 0.0864 0.3186; 0.8104 0.0971 0.0810; 0.6045 0.8708 0.8696; 0.6366 0.8969 0.6305; 0.6169 0.8873 0.3794; 0.6315 0.8992 0.1219; 0.6941 0.6427 0.8152; 0.5673 0.6756 0.5948; 0.6772 0.6525 0.3342; 0.5720 0.6610 0.0711; 0.6207 0.4064 0.8699; 0.6494 0.3951 0.6376; 0.6329 0.3909 0.3768; 0.6341 0.3978 0.1206; 0.6820 0.1568 0.8206; 0.5679 0.1635 0.5709; 0.6857 0.1475 0.3332; 0.5646 0.1615 0.0526; 0.3651 0.8552 0.8724; 0.3961 0.8561 0.6360; 0.3648 0.8468 0.3812; 0.3836 0.8555 0.1259; 0.4507 0.6194 0.8201; 0.3177 0.6006 0.5658; 0.4307 0.5905 0.2981; 0.3171 0.5919 0.0577; 0.3795 0.3586 0.8794; 0.3851 0.3428 0.6251; 0.3570 0.3592 0.3747; 0.3746 0.3615 0.1222; 0.4336 0.0871 0.8177; 0.3165 0.0817 0.5677; 0.4314 0.0737 0.3235; 0.3177 0.0905 0.0720; 0.1204 0.8971 0.8688; 0.1374 0.8881 0.6232; 0.1129 0.8919 0.3733; 0.1369 0.8859 0.1302; 0.1718 0.6634 0.8285; 0.0606 0.6553 0.5726; 0.1759 0.6561 0.3202; 0.0614 0.6601 0.0703; 0.1064 0.3858 0.8791; 0.1293 0.3878 0.6183; 0.1149 0.3928 0.3738; 0.1307 0.4036 0.1246; 0.1876 0.1627 0.8199; 0.0700 0.1538 0.5729; 0.1847 0.1562 0.3228; 0.0756 0.1706 0.0770"}}, "notes_on_the_results": {"doubts": ["In every method the tetragonal cell has distorted with the cell's own period, and only 35 to 38% of the Hf and Zr that could have eight bonds keep them. That can halve its permittivity."]}, "run_times": ["one phase's search with PET-MAD, and its r²SCAN+rVV10 relaxations in our DFT code, 6 runs (96 atoms): 277 to 2,079 s each on 8 vCPUs (Intel Xeon).", "r²SCAN+rVV10 relaxations and responses to fields and strains, for 3 phases, in our DFT code (96 atoms): 4,835 s on 16 vCPUs (Intel Xeon).", "the phases relaxed again in r²SCAN, in our DFT code, with steps from PET-MAD (96 atoms): 462 s on 8 vCPUs (Intel Xeon).", "r²SCAN relaxations and responses to fields and strains, for 3 phases, in our DFT code (96 atoms): 3,368 s on 16 vCPUs (Intel Xeon).", "the phases relaxed again in PBEsol, in our DFT code, with steps from PET-MAD (96 atoms): 183 s on 8 vCPUs (AMD EPYC).", "PBEsol relaxations and responses to fields and strains, for 3 phases, in our DFT code (96 atoms): 2,896 s on 16 vCPUs (Intel Xeon Platinum 8488C).", "the phases relaxed again in LDA, in our DFT code, with steps from PET-MAD (96 atoms): 157 s on 8 vCPUs (AMD EPYC).", "LDA relaxations and responses to fields and strains, for 3 phases, in our DFT code (96 atoms): 3,574 s on 16 vCPUs (Intel Xeon).", "HSE06 relaxations and responses to fields and strains, for 3 phases, in our DFT code (96 atoms): 538 s on one H100."]}